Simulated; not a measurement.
{"series": "Loss of a proton from Sr(II) with 1 × oxalate, at a net charge of q", "what_changes": "the net charge q, by protons", "about": "These values are gathered from the members' own records, and the series may have further members that aren't given here. A pair of members is compared in the methods that have both. The methods disagree on it if two put it in opposite orders, each by more than any stated margin, and it's otherwise too close to tell if one is within that margin. Signs are counted likewise. A percentage is null where the mean size is within the margin. Agreement between methods doesn't show that they're right.", "quantities": [{"quantity": "pKa, with 12 outer waters", "methods_and_checks": ["Single points in def2-TZVPD and SMD water, with any CCSD(T) in a local approximation (DLPNO) and near its basis limit, on B3LYP-D4's structures and vibrations of the lowest forms that a learned potential proposed, at 25 °C. Any CCSD(T) has ωB97M-V's outer waters. All methods share their arrangements, which scatter by about 6 kJ/mol a solute, so small differences between members may be chance. Against 183 pKa values of complexes and oxoacids that were measured, or follow from measured constants, ωB97M-V's values with 12 outer waters were 1.6 powers of ten off on average (26% of their mean size), with a mean error of −0.3. The other methods' average misses were: PBE0-D3(BJ) 2.2, r²SCAN-D4 2.6, CCSD(T) 2.1 (on 81). Between like-charged cases that differ only in the ion or the ligand, the 1548 changes were off by 55% of their measured mean size, and 90% of the 1221 of a power of ten or more had the right sign. Within one oxidation state, the 563 changes were off by 80% of their measured mean size, and 85% of the 362 of a power of ten or more had the right sign. The check of ωB97M-V, whose marks were 2 powers of ten, 50% and 85%, was missed. "], "members": [{"member": "q = +1", "note": "[Sr(C₂HO₄)(H₂O)₆]⁺ ⇌ [Sr(C₂O₄)(H₂O)₆] + H⁺.", "ωB97M-V": 3.0, "PBE0-D3(BJ)": 1.3, "r²SCAN-D4": 1.0}, {"member": "q = 0", "note": "[Sr(C₂O₄)(H₂O)₆] ⇌ [Sr(C₂O₄)(OH)(H₂O)₅]⁻ + H⁺.", "ωB97M-V": 11.6, "PBE0-D3(BJ)": 11.5, "r²SCAN-D4": 9.6}], "agreement": {"margin": 0.5, "all methods": {"on_each_member's_sign": {"agree": 2, "disagree": 0}, "on_each_pair's_order": {"agree": 1, "disagree": 0}}, "PBE0-D3(BJ) against ωB97M-V": {"on_each_member's_sign": {"agree": 2, "disagree": 0}, "on_each_pair's_order": {"agree": 1, "disagree": 0}, "mean_difference": -0.9, "mean_absolute_difference_as_percent_of_the_mean_size": 12.3, "mean_absolute_difference_in_changes_between_members_as_percent_of_their_mean_size": 18.6}, "r²SCAN-D4 against ωB97M-V": {"on_each_member's_sign": {"agree": 2, "disagree": 0}, "on_each_pair's_order": {"agree": 1, "disagree": 0}, "mean_difference": -2.0, "mean_absolute_difference_as_percent_of_the_mean_size": 27.4, "mean_absolute_difference_in_changes_between_members_as_percent_of_their_mean_size": 0.0}}}, {"quantity": "pKa, with no outer waters", "methods_and_checks": ["Single points in def2-TZVPD and SMD water, with any CCSD(T) in a local approximation (DLPNO) and near its basis limit, on B3LYP-D4's structures and vibrations of the lowest forms that a learned potential proposed, at 25 °C. Each species' form was chosen by ωB97M-V, allowing for outer waters, and so needn't be its lowest without them, or in another method. Against 184 pKa values of complexes and oxoacids that were measured, or follow from measured constants, ωB97M-V's values with no outer waters were 3.7 powers of ten off on average (61% of their mean size), with a mean error of −1.6. The other methods' average misses were: PBE0-D3(BJ) 3.7, r²SCAN-D4 3.6, LC-ωPBE-D3(BJ) 3.8, CCSD(T) 4.3 (on 98). Between like-charged cases that differ only in the ion or the ligand, the 1583 changes were off by 91% of their measured mean size, and 87% of the 1256 of a power of ten or more had the right sign. Within one oxidation state, the 564 changes were off by 118% of their measured mean size, and 85% of the 363 of a power of ten or more had the right sign. The check of ωB97M-V, whose marks were 2 powers of ten, 50% and 85%, was missed. "], "members": [{"member": "q = +1", "note": "[Sr(C₂HO₄)(H₂O)₆]⁺ ⇌ [Sr(C₂O₄)(H₂O)₆] + H⁺.", "ωB97M-V": 3.5, "PBE0-D3(BJ)": 6.0, "r²SCAN-D4": 5.2, "LC-ωPBE-D3(BJ)": 6.0}, {"member": "q = 0", "note": "[Sr(C₂O₄)(H₂O)₆] ⇌ [Sr(C₂O₄)(OH)(H₂O)₅]⁻ + H⁺.", "ωB97M-V": 15.8, "PBE0-D3(BJ)": 17.8, "r²SCAN-D4": 16.3, "LC-ωPBE-D3(BJ)": 18.6}], "agreement": {"margin": 0.5, "all methods": {"on_each_member's_sign": {"agree": 2, "disagree": 0}, "on_each_pair's_order": {"agree": 1, "disagree": 0}}, "PBE0-D3(BJ) against ωB97M-V": {"on_each_member's_sign": {"agree": 2, "disagree": 0}, "on_each_pair's_order": {"agree": 1, "disagree": 0}, "mean_difference": 2.25, "mean_absolute_difference_as_percent_of_the_mean_size": 23.3, "mean_absolute_difference_in_changes_between_members_as_percent_of_their_mean_size": 4.1}, "r²SCAN-D4 against ωB97M-V": {"on_each_member's_sign": {"agree": 2, "disagree": 0}, "on_each_pair's_order": {"agree": 1, "disagree": 0}, "mean_difference": 1.1, "mean_absolute_difference_as_percent_of_the_mean_size": 11.4, "mean_absolute_difference_in_changes_between_members_as_percent_of_their_mean_size": 9.8}, "LC-ωPBE-D3(BJ) against ωB97M-V": {"on_each_member's_sign": {"agree": 2, "disagree": 0}, "on_each_pair's_order": {"agree": 1, "disagree": 0}, "mean_difference": 2.65, "mean_absolute_difference_as_percent_of_the_mean_size": 27.5, "mean_absolute_difference_in_changes_between_members_as_percent_of_their_mean_size": 2.4}}}]}